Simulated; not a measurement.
{"formula": "SrCaAl2Si2N6", "space_group": "P1", "property": "Bader charges", "method": {"name": "r²SCAN, with Bader's analysis of the density", "program": "our DFT code", "known_error": "In our tests on over 100 crystals, our DFT code's and VASP's mean charges of an element differed by 0.01 e in the median, and by about 0.3 e at most, in perchlorates, where our DFT code's match a calculation with all the electrons."}, "notes": ["Sites are numbered by element in the order of the structure's list, and are given only where an element's atoms differ by 0.05 e or more.", "A Bader charge is not an oxidation state: in a salt it's usually smaller, and in an alloy it also counts how the atoms share the space.", "Our own script averages the atoms' charges, and gives any maximum of the density on a bond between two like atoms of a non-metal or metalloid to those atoms.", "The remaining notes are on the crystal's structure and ground state.", "The gap in r²SCAN is typically 20 to 30% too narrow, by our tests."], "structure": {"cell": {"a": 5.109, "b": 5.681, "c": 5.717, "alpha": 119.87, "beta": 90.1, "gamma": 90.16}, "sites": [["Sr", "1a", 0, 0, 0], ["Ca", "1a", 0.4976, 0.6258, 0.6131], ["Al", "1a", 0.0228, 0.3047, 0.6474], ["Al", "1a", 0.525, 0.3474, 0.9887], ["Si", "1a", 0.0177, 0.6563, 0.2974], ["Si", "1a", 0.5205, 0.994, 0.3427], ["N", "1a", 0.3559, 0.683, 0.2365], ["N", "1a", 0.3806, 0.23, 0.6487], ["N", "1a", 0.4995, 0.084, 0.0949], ["N", "1a", 0.8534, 0.9676, 0.419], ["N", "1a", 0.8781, 0.4379, 0.9872], ["N", "1a", 0.991, 0.5526, 0.5306]], "relaxed_in": "r²SCAN", "starting_structure": "a calculated one from the Materials Project"}, "values": {"mean_charges_e": {"Sr": 1.49, "Ca": 1.51, "Al": 2.49, "Si": 3.16, "N": -2.38}, "charges_of_unlike_sites_e": {"N1": -2.41, "N2": -2.41, "N3": -2.33, "N4": -2.41, "N5": -2.41, "N6": -2.34}, "mean_basin_volumes_Å3": {"Sr": 16.2, "Ca": 12.5, "Al": 3.8, "Si": 3.3, "N": 16.9}}, "ground_state": {"method": "r²SCAN", "program": "our DFT code", "energy_above_hull_meV_per_atom": 12, "magnetic_order": "none"}, "run_times": {"this_property": ["Our DFT code, r²SCAN single point with Bader charges (12 atoms, 336 k-points): 14 s on 16 vCPUs (AMD EPYC)."]}}